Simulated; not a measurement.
{"formula": "Ga2O3", "space_group": "C2/m", "property": "point defect", "of": {"defect": "Hf on Ga's site", "site": ["Ga", "4i", 0.3413, 0, 0.1855]}, "method": {"name": "HSE06 supercell at one k-point, with the atoms relaxed from where r²SCAN left them after a search in PBEsol, and corrected for its size, with r²SCAN's changes of energy in a larger supercell of 160 atoms", "program": "VASP 6.6.1, with our DFT code for the band gap and the permittivities, and pydefect 0.10.1 for the correction", "known_error": "Twenty donors' levels were 0.13 eV from measured ones on average, but the eight deeper than 0.1 eV were 0.3 off and the worst 1.2; those tests had no larger supercell and no relaxation in the hybrid. This method failed a later check on impurities of many sorts, though it would have passed without the cases in Ge. It missed 11 of 52 measured levels, and we allowed at most a fifth. With each missed one put at a band edge, it was off by 17% of the gap on average, and a guess of mid-gap by 24%. That leaves out 54 more, which it hadn't settled or hadn't been run for. Of the 33 in hosts other than Ge it missed 2, and was off by 9%, against that guess's 24%."}, "notes": ["Where Hf has a partly filled d or f shell, its levels are less sure, since its starting structures and spins are r²SCAN's, and a hybrid too can misplace such a shell.", "A DX centre isn't ruled out, since the search has missed that deep state of charge −1 in other such donors. Only the nearest neighbours are listed, so longer bonds may be left out. An element's sites are numbered in the order in which the structure lists them.", "The remaining notes are on the crystal's structure and ground state.", "The gap in r²SCAN is typically 20 to 30% too narrow, by our tests."], "caution": "Some of these results are doubtful; see the notes after them.", "values": {"host_band_gap_eV": 4.21, "stable_charges": [1, 0], "further_charges_may_be_stable": true, "transition_levels": [{"charges": "+1/0", "above_valence_band_eV": 4.18, "below_conduction_band_eV": 0.03, "kind": "shallow donor"}]}, "structure": {"cell": {"a": 12.255, "b": 3.039, "c": 5.808, "beta": 103.81}, "sites": [["Ga", "4i", 0.0905, 0, 0.2948], ["Ga", "4i", 0.3413, 0, 0.1855], ["O", "4i", 0.1642, 0, 0.6092], ["O", "4i", 0.1733, 0, 0.0635], ["O", "4i", 0.4963, 0, 0.7562]], "relaxed_in": "r²SCAN", "starting_structure": "a measured one from the Crystallography Open Database"}, "ground_state": {"method": "r²SCAN", "program": "our DFT code", "energy_above_hull_meV_per_atom": 0, "magnetic_order": "none"}, "notes_on_the_results": {"notes": ["Charges from +1 to −1 were calculated, in a supercell of 80 atoms whose images lie 9.5 Å apart. There, at one mean-value k-point, away from Γ, VASP relaxed 24 defect structures with PBEsol, and then, with r²SCAN, the best at each charge that the defect held. A relaxation stops, often at its first step in the second functional, once it is predicted to gain under 4 meV more in the first or 8 meV in the second, and that gain is counted. One that runs out of steps may have up to 50 meV left. The size correction (after Kumagai and Oba) uses a static permittivity of 10.0 to 12.4 by axis. Each of two sites of Ga had its own search through the charges. The numbers here are for the site Ga2, on which the defect costs least in r²SCAN, to within 0.05 eV, at a charge of +1.", "VASP then relaxed the perfect cell and two of the defect's structures in HSE06, on the same lattice. The perfect cell's atoms moved by up to 0.01 Å, which gained 0.03 eV, and the defect's structures were given the same moves beforehand. The valence-band top is the perfect cell's highest level, moved by r²SCAN's step from its k-point to the true top. The gap of 4.21 eV is HSE06's by our DFT code on r²SCAN's structure, plus the 0.03 eV by which relaxing widened it at the cell's k-point.", "With r²SCAN, VASP also relaxed the states that are stable or nearly so in a larger supercell, of 160 atoms whose images lie 12.2 Å apart, and corrected them likewise. That changed their energies by −0.01 eV at +1. HSE06 wasn't run in that cell, and its energies at those charges are given the same changes.", "As the Fermi level rises through the gap, the defect's charge goes from +1 to 0. (+1/0) is shallow: no deeper state of its electron was found, and a hydrogen-like model with a calculated band mass of 0.26 free-electron masses binds it by roughly 0.03 eV. No negative state was found to be stable in the gap.", "Counting from the valence-band top, the study from r²SCAN's energies, in HSE06's gap of 4.18 eV on r²SCAN's structure, has (+1/0) shallow, about 0.03 eV from the conduction-band bottom by a hydrogen-like model.", "At a charge of +1, it has 6 O at 2.01 to 2.14 Å, where Ga had 6 O at 1.94 to 2.08 Å.", "In HSE06 some of the charge is in a band at a charge of 0, so that state is left out.", "The defect's own relaxation in HSE06 gained 0.02 eV at +1.", "The levels on the other site are only for information, and are from r²SCAN's energies in the first supercell, counted from HSE06's valence-band top. On Ga1 it costs 0.94 eV more in mid-gap, and has (+1/0) shallow, about 0.03 eV from the conduction-band bottom by a hydrogen-like model.", "These further numbers aren't settled. A state at a charge of 0 isn't counted, since some of the charge is in a band. If it is counted, then by HSE06's own states, at +1 and 0, (+1/0) lies 0.60 eV inside the conduction band. The energy of so spread an electron depends on the cell. At its one k-point, the perfect crystal's lowest empty level lies 0.88 eV above the conduction-band bottom, and the electron gains up to 0.16 eV by exchange with itself.", "A shallow level's depth isn't the hybrid's own, since the model takes its mass and permittivity from the study in r²SCAN. HSE06 often makes so wide a gap too narrow, by a few tenths of an eV or, in the widest, by over 2 eV, so levels may lie further from one edge or both than is given, and one just inside the true gap may be missed."]}, "run_times": {"this_property": ["Our DFT code, r²SCAN single point (10 atoms, 96 k-points): 14 s on 4 vCPUs (Intel Xeon).", "Our DFT code, HSE06 single point with band energies (10 atoms, 72 k-points, bands at 5 k-points): 32 s on 16 vCPUs (Intel Xeon).", "Our DFT code, r²SCAN single point with band energies (10 atoms, 200 k-points, bands at 4 k-points): 5 s on 4 vCPUs (Intel Xeon).", "Our DFT code, r²SCAN DFPT Γ-point phonons, permittivity and Born charges with their ground state (10 atoms, 96 k-points, 96-point k-mesh for the density and further k-points of its own for the field's response): 20 s on 16 vCPUs (Intel Xeon).", "pydefect, finite-size charge corrections, 24 runs: 2 to 3 s each on 4 vCPUs (AMD EPYC), summing to 59 s.", "Its runs, timed or not, include those on the perfect crystal, and the semilocal search for the defect's structures."]}}